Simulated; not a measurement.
{"material": "amorphous SiO₂/largely crystalline HfO₂ with an oxide layer of 75% Ac and 25% Pm", "family": "dipole layers between amorphous silica and largely crystalline hafnia", "design": {"dopant": "Ac", "codopant": "Pm", "share": 25}, "added_cations_1e14_per_cm2": {"Ac": 5.44, "Pm": 1.81}, "method": "Learned potentials made this structure. NEP89 quenched the two films, and PET-MAD relaxed them, and then, with every mass set to 25 u, melted the middle of the stack at 5000 K, held it at 3200 K for 4.5 ps, cooled it to 1400 K in 9 ps and then to 100 K, and relaxed it. r²SCAN in our DFT code at 500 eV (PAW, Γ point, dipole correction) then relaxed it for up to 12 steps, towards 0.12 eV/Å. Atoms tagged 0 stayed where the potentials put them, and those tagged 2 moved as one body. The undoped stacks' and crystalline oxides' values were calculated beforehand in our DFT code, with the same PAW files. A threshold shift is the vacuum step of a blank, which is the same stack with a layer of HfO₂, less this stack's. The learned potential is poor for open 4f shells, so it melted La in place of Pm, and only the DFT relaxation tells the two apart. There Pm is trivalent, with its 4f electrons held in the core, so their levels are left out of the gap.", "check_against_measurements": "This method missed its check: for six elements, differences between mean shifts were 0.32 V off, where 0.25 was allowed and predicting no change gives 0.44. That supports a large change's direction, and not its size. The other quantities are unchecked. No measured shift was compared for Ac. No measured shift was compared for Pm.", "limits": "There is no silicon channel, gate metal or fixed charge, and the layer was put at the interface by hand. The potentials have no explicit long-range electrostatics. PET-MAD's energies favour large dipoles more than r²SCAN's do, so it probably exaggerates differences between layers. The slab's free faces can set its gap. The melt's height is fixed by an assumed volume for each oxide, which the added thickness mostly repeats.", "note": "This is one small glass. Its step scatters from glass to glass by 0.6 to 1.2 V, depending on the layer, so only the mean of many is a prediction. A state's shares are as our DFT code divides it among the atoms, and another division would give other shares.", "caution": "Some of these results are doubtful; see the notes after them.", "zero_of_the_shifts": "The blank only adds HfO₂ to HfO₂, which should shift nothing, yet its vacuum step lies 0.26 ± 0.05 V from that of the stack with no layer, for an unknown cause. So the zero of these shifts is unsure by about that much, and those from the blank were mostly more negative than the measured ones.", "threshold_shift_of_all_cells_V": {"mean": -0.536, "standard_error": 0.059, "cells": 127, "mean_from_the_stack_with_no_layer": -0.267}, "r2SCAN": {"vacuum_step_hafnia_less_silica_eV": -0.578, "slab_gap_eV": 4.136, "highest_filled_state_shares": {"O": 0.95, "Si": 0.04, "Hf": 0.0, "Ac": 0.0, "Pm": 0.01}, "lowest_empty_state_shares": {"O": 0.59, "Si": 0.35, "Hf": 0.02, "Ac": 0.02, "Pm": 0.03}, "threshold_shift_V": -0.189, "largest_force_left_eV_per_angstrom": 0.234, "dopants": {"Ac": {"effective_coordination_number": 6.07, "oxygen_bond_angstrom": 2.57, "share_of_its_oxygens_on_Si": 0.31, "share_of_its_oxygens_on_Hf": 0.79}, "Pm": {"effective_coordination_number": 5.16, "oxygen_bond_angstrom": 2.336, "share_of_its_oxygens_on_Si": 0.82, "share_of_its_oxygens_on_Hf": 0.55}}, "Si_O_Si_bridges": 39, "oxygens_on_one_Si": 17, "O_O_bonds": 0}, "structure_from_the_learned_potentials": {"cell_angstrom": [10.5, 10.5, 30.0], "elements": "O Si Si O O Si Si O O Si O O O O O O Si Si O O O O O Si O O O O O Si O O Si Si Si O O O O O Si O Si O O Si O Si O O O O O O Si Si Si O Si O Si O O O O O Si Si Si O O O O O Hf O O O O O Hf O Hf O Hf O O O O Hf O O O O O Hf O Hf Hf O Hf O O Hf Hf O O O O Hf O O Hf O O Hf Hf O Hf Hf O Hf Hf O O O Hf O O O O Hf O Hf O O Hf Hf O O O O O O O O O O O Ac O O O O O Ac Ac Pm Ac Pm Ac Ac O O", "tags": "10001001011011011111001100001111101001110010110010011001110010110010011122221221212122121122222112222121121211221221121211111121211221122211111111111111111111111111", "positions_angstrom": [[0.303, 2.551, 10.459], [0.858, 0.258, 6.646], [0.683, 7.931, 6.298], [0.767, 7.976, 7.928], [4.178, 0.184, 16.858], [5.648, 7.048, 6.553], [1.409, 3.101, 6.711], [8.749, 5.949, 12.11], [6.904, 7.275, 5.5], [2.88, 1.194, 11.705], [7.026, 0.883, 16.475], [8.52, 2.298, 8.174], [8.223, 8.703, 16.812], [6.404, 1.548, 9.89], [2.857, 6.079, 8.018], [4.291, 1.652, 12.374], [3.459, 6.308, 16.676], [3.548, 0.541, 15.396], [0.33, 9.461, 10.403], [2.896, 10.131, 11.24], [10.346, 3.455, 6.453], [1.143, 9.414, 5.764], [1.829, 1.525, 12.898], [5.425, 0.769, 13.127], [4.306, 6.373, 5.897], [8.108, 4.556, 6.952], [7.948, 8.412, 7.585], [8.141, 2.042, 5.7], [6.157, 10.328, 12.037], [7.596, 2.596, 9.54], [1.485, 8.369, 12.725], [2.213, 7.714, 10.098], [4.763, 6.374, 11.693], [8.178, 8.204, 5.964], [6.842, 0.122, 10.559], [1.36, 10.481, 8.169], [1.685, 6.778, 5.77], [2.797, 2.36, 10.568], [6.264, 9.466, 9.561], [4.03, 7.833, 11.997], [8.206, 0.493, 6.254], [6.148, 6.028, 7.701], [9.258, 4.99, 13.266], [6.993, 0.261, 7.349], [2.512, 5.721, 15.489], [2.618, 8.53, 11.584], [1.627, 2.932, 8.298], [8.802, 3.104, 6.777], [9.76, 1.405, 12.738], [5.395, 8.51, 7.282], [6.852, 3.969, 9.203], [8.369, 2.96, 10.944], [4.092, 5.876, 10.293], [9.749, 0.4, 6.768], [2.838, 5.842, 6.424], [1.621, 3.229, 9.857], [7.858, 6.628, 10.891], [6.323, 6.448, 11.36], [6.639, 9.308, 8.017], [1.596, 1.596, 6.078], [9.756, 2.634, 11.674], [2.412, 4.269, 6.138], [8.252, 8.143, 10.961], [8.413, 0.252, 10.685], [9.667, 7.594, 5.775], [8.064, 9.692, 5.259], [2.68, 6.13, 9.608], [0.899, 9.18, 9.019], [7.376, 5.182, 8.269], [8.211, 6.04, 9.395], [5.043, 6.377, 16.326], [1.738, 4.861, 10.109], [4.737, 6.659, 22.929], [4.407, 8.409, 24.74], [3.258, 10.159, 24.314], [7.216, 4.909, 24.694], [6.878, 2.69, 18.977], [9.66, 8.412, 24.738], [7.258, 10.162, 22.735], [6.357, 7.133, 18.821], [0.595, 1.409, 23.208], [8.023, 4.168, 16.723], [5.851, 4.908, 23.216], [8.442, 8.394, 20.492], [3.261, 3.159, 24.312], [1.964, 4.914, 24.69], [3.362, 5.439, 18.072], [7.264, 6.653, 22.733], [9.639, 2.849, 19.588], [7.173, 2.719, 15.345], [4.734, 3.159, 22.921], [4.733, 10.162, 22.93], [9.986, 6.663, 22.925], [1.962, 1.409, 24.68], [9.659, 4.914, 24.741], [1.954, 9.173, 18.238], [1.018, 5.188, 20.705], [8.514, 6.66, 24.318], [5.849, 1.411, 23.219], [9.657, 1.405, 24.736], [8.513, 3.16, 24.323], [2.076, 0.59, 18.714], [2.009, 3.163, 22.728], [9.815, 4.142, 15.91], [7.267, 6.703, 20.588], [7.265, 3.16, 22.736], [0.305, 4.49, 17.6], [9.985, 3.163, 22.932], [8.681, 0.963, 20.939], [8.903, 0.18, 16.605], [9.979, 10.159, 22.919], [7.218, 8.409, 24.686], [0.445, 1.238, 14.415], [2.009, 10.156, 22.727], [2.013, 6.659, 22.728], [7.796, 2.75, 20.725], [10.036, 4.799, 19.517], [4.404, 1.414, 24.74], [7.172, 10.047, 20.553], [3.261, 6.658, 24.316], [5.644, 5.317, 20.902], [5.573, 1.521, 17.992], [10.298, 0.843, 19.604], [4.412, 5.358, 12.865], [0.949, 3.051, 15.248], [9.155, 2.046, 15.438], [0.6, 4.913, 23.213], [0.392, 8.28, 17.202], [1.966, 8.411, 24.685], [6.068, 1.348, 21.152], [8.547, 10.306, 18.719], [8.512, 10.159, 24.316], [7.215, 1.414, 24.695], [9.306, 8.322, 18.559], [5.778, 10.267, 19.015], [4.406, 4.905, 24.735], [0.599, 8.413, 23.21], [5.847, 8.41, 23.216], [0.378, 9.254, 19.552], [5.56, 3.042, 16.505], [3.085, 8.537, 19.696], [1.024, 1.309, 21.084], [10.454, 1.094, 17.506], [4.067, 2.392, 18.943], [2.03, 10.417, 15.267], [5.972, 8.406, 21.168], [6.416, 1.823, 13.775], [9.929, 10.025, 14.863], [8.188, 4.144, 14.126], [3.375, 0.586, 20.725], [8.964, 6.4, 18.881], [10.13, 5.699, 14.504], [10.3, 3.924, 12.568], [4.608, 10.41, 14.285], [8.294, 4.793, 20.684], [5.802, 8.637, 17.069], [2.896, 3.922, 13.752], [9.432, 9.462, 12.185], [3.325, 6.272, 20.559], [1.123, 7.888, 15.042], [6.083, 4.858, 18.041], [2.172, 2.784, 17.538], [3.386, 2.146, 15.312], [3.015, 7.908, 16.829]]}, "structure_after_r2SCAN": {"cell_angstrom": [10.5, 10.5, 30.0], "elements": "O Si Si O O Si Si O O Si O O O O O O Si Si O O O O O Si O O O O O Si O O Si Si Si O O O O O Si O Si O O Si O Si O O O O O O Si Si Si O Si O Si O O O O O Si Si Si O O O O O Hf O O O O O Hf O Hf O Hf O O O O Hf O O O O O Hf O Hf Hf O Hf O O Hf Hf O O O O Hf O O Hf O O Hf Hf O Hf Hf O Hf Hf O O O Hf O O O O Hf O Hf O O Hf Hf O O O O O O O O O O O Ac O O O O O Ac Ac Pm Ac Pm Ac Ac O O", "tags": "10001001011011011111001100001111101001110010110010011001110010110010011122221221212122121122222112222121121211221221121211111121211221122211111111111111111111111111", "positions_angstrom": [[0.512, 2.32, 10.451], [0.858, 0.258, 6.646], [0.683, 7.931, 6.298], [0.767, 7.976, 7.928], [4.458, -0.02, 16.75], [5.648, 7.048, 6.553], [1.409, 3.101, 6.711], [9.098, 5.897, 11.93], [6.904, 7.275, 5.5], [3.102, 0.75, 11.587], [7.306, 0.722, 16.11], [8.52, 2.298, 8.174], [8.624, 8.57, 16.629], [6.606, 1.515, 10.004], [2.857, 6.079, 8.018], [4.501, 1.304, 12.21], [3.98, 6.127, 16.351], [3.893, 0.234, 15.233], [0.726, 9.316, 10.507], [3.251, 9.708, 11.122], [10.346, 3.455, 6.453], [1.143, 9.414, 5.764], [2.032, 0.986, 12.776], [5.75, 0.661, 13.021], [4.306, 6.373, 5.897], [8.108, 4.556, 6.952], [7.948, 8.412, 7.585], [8.141, 2.042, 5.7], [6.667, 10.229, 12.066], [7.694, 2.637, 9.585], [1.672, 8.184, 12.722], [2.345, 7.26, 10.269], [5.06, 6.138, 11.595], [8.178, 8.204, 5.964], [7.175, 0.067, 10.527], [1.36, 10.481, 8.169], [1.685, 6.778, 5.77], [2.959, 1.902, 10.42], [6.416, 9.461, 9.581], [4.182, 7.449, 12.11], [8.206, 0.493, 6.254], [6.148, 6.028, 7.701], [9.631, 4.949, 13.076], [6.993, 0.261, 7.349], [3.019, 5.422, 15.228], [2.816, 8.178, 11.59], [1.627, 2.932, 8.298], [8.802, 3.104, 6.777], [9.967, 1.396, 12.772], [5.395, 8.51, 7.282], [6.852, 3.969, 9.203], [8.608, 2.997, 10.894], [4.49, 5.813, 10.086], [9.749, 0.4, 6.768], [2.838, 5.842, 6.424], [1.851, 2.936, 9.855], [8.111, 6.657, 10.856], [6.609, 6.454, 11.41], [6.639, 9.308, 8.017], [1.596, 1.596, 6.078], [9.972, 2.552, 11.656], [2.412, 4.269, 6.138], [8.536, 8.161, 10.977], [8.751, 0.226, 10.472], [9.667, 7.594, 5.775], [8.064, 9.692, 5.259], [2.966, 5.883, 9.62], [0.899, 9.18, 9.019], [7.376, 5.182, 8.269], [8.28, 6.055, 9.322], [5.563, 6.176, 16.048], [2.247, 4.502, 10.216], [5.354, 6.601, 22.624], [5.024, 8.351, 24.435], [3.876, 10.101, 24.009], [7.833, 4.851, 24.388], [7.471, 2.491, 18.627], [10.277, 8.354, 24.432], [7.876, 10.105, 22.429], [6.723, 6.978, 18.62], [1.212, 1.352, 22.902], [8.332, 4.139, 16.444], [6.468, 4.851, 22.91], [8.991, 8.371, 20.16], [3.878, 3.101, 24.006], [2.581, 4.857, 24.385], [3.853, 5.344, 17.81], [7.882, 6.595, 22.427], [10.238, 2.773, 19.148], [7.508, 2.66, 15.116], [5.352, 3.101, 22.616], [5.35, 10.104, 22.624], [10.603, 6.605, 22.619], [2.579, 1.352, 24.375], [10.276, 4.857, 24.435], [2.43, 9.348, 17.621], [1.529, 5.141, 20.456], [9.132, 6.602, 24.012], [6.467, 1.354, 22.914], [10.274, 1.347, 24.43], [9.13, 3.102, 24.017], [2.427, 0.794, 18.399], [2.626, 3.105, 22.422], [10.16, 4.041, 15.702], [7.842, 6.633, 20.27], [7.882, 3.102, 22.431], [0.752, 4.498, 17.293], [10.602, 3.106, 22.627], [9.287, 0.902, 20.62], [9.2, 0.018, 16.298], [10.596, 10.102, 22.614], [7.835, 8.351, 24.381], [0.88, 0.991, 14.55], [2.626, 10.099, 22.422], [2.631, 6.601, 22.422], [8.371, 2.642, 20.394], [10.58, 4.76, 19.239], [5.021, 1.356, 24.435], [7.757, 10.002, 20.252], [3.878, 6.6, 24.01], [6.234, 5.237, 20.666], [6.081, 1.378, 17.731], [10.922, 0.824, 19.239], [4.772, 4.928, 12.581], [1.256, 2.982, 14.964], [9.458, 1.993, 15.391], [1.217, 4.856, 22.908], [0.919, 8.093, 16.901], [2.583, 8.354, 24.379], [6.681, 1.307, 20.849], [9.163, 10.332, 18.376], [9.13, 10.101, 24.011], [7.832, 1.356, 24.39], [9.884, 8.275, 18.246], [6.372, 10.15, 18.729], [5.023, 4.847, 24.43], [1.216, 8.355, 22.904], [6.464, 8.353, 22.91], [0.964, 9.28, 19.118], [5.851, 2.9, 16.27], [3.629, 8.695, 19.086], [1.52, 1.22, 20.819], [11.126, 0.628, 16.695], [4.64, 2.326, 18.708], [2.465, 9.92, 15.183], [6.529, 8.336, 20.873], [6.572, 1.91, 13.556], [10.098, 9.878, 14.52], [8.577, 4.049, 13.89], [3.872, 0.528, 20.357], [9.478, 6.376, 18.67], [10.51, 5.644, 14.314], [10.676, 3.892, 12.371], [5.07, 10.219, 14.2], [8.827, 4.672, 20.337], [6.175, 8.468, 16.817], [3.082, 3.605, 13.31], [9.733, 9.569, 12.158], [4.033, 6.495, 20.217], [1.625, 7.457, 14.871], [6.489, 4.68, 17.891], [2.843, 2.977, 17.192], [3.517, 1.79, 15.026], [3.496, 7.703, 16.411]]}, "notes_on_the_results": {"known_limit": "Where our DFT code holds a lanthanide's 4f shell in the core, it uses pslibrary's PAW files with an added f projector. That projector was set by agreement with VASP, so a repeat in VASP isn't wholly independent. "}, "run_times": ["melt and quench of 2 cells with the learned potential PET-MAD, 64 runs (164 atoms): 2,032 to 6,404 s each on 4 vCPUs (AMD EPYC, Intel Xeon).", "r²SCAN relaxation in our DFT code, 127 runs (164 atoms): 385 to 2,608 s each on 16 vCPUs (AMD EPYC, Intel Xeon).", "HSE06 single point in our DFT code, 4 runs (164 atoms): 927 to 1,540 s each on 16 vCPUs (AMD EPYC)."]}